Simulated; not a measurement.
{"material": "amorphous Al₀.₆Si₀.₄O₁.₀₃N₀.₄₄ on InP", "family": "amorphous insulators on silicon, germanium and other cubic channels", "design": {"channel": "InP", "host": "Al", "guest": "Si", "share": 0.4, "nitrogen": 0.3}, "what": "one periodic stack of amorphous Al₀.₆Si₀.₄O₁.₀₃N₀.₄₄ and InP(001), with two interfaces", "formula": "Al42In48N34O80P40Si28", "method": "A stack is periodic, with two abrupt interfaces on InP(001), and has no native oxide, interlayer, hydrogen or fixed charge. Both of the channel's faces end in In. The insulator has just enough extra anions to take the electrons of the faces' cut bonds. The insulator was melted and quenched between the faces by the learned potential PET-MAD, with every mass set to 25 u, under restraints that keep the channel whole, its back bonds free of anions, the anions apart and the film unpolarised. Then r²SCAN relaxed it for up to about eight steps at one k-point, with the channel's inner planes held, and lined up the two sides by the potentials at their atoms. The insulator's edges are medians over 6 cells of the glass alone, which PET-MAD quenched and r²SCAN relaxed. They are from PBE0 with 1/ε∞ of exact exchange, in one snapshot of PET-MAD's zero-point and 300 K vibrations. The channel's edges are HSE06's at r²SCAN's lattice, with the valence edge raised as spin–orbit coupling raises r²SCAN's. The code is our DFT code, but for the channel's lattice and spin–orbit shift and the glass's ε∞, which are VASP's.", "check_against_measurements": {"summary": "This method failed its check, against internal photoemission from one group on 12 channels and photoemission from seven groups on silicon. Between channels, a change in the insulator's conduction edge over the channel's valence edge was 0.68 eV off (root mean square), where 0.5 was allowed and predicting no change gives 0.70. A change of insulator was 0.69 eV off for electrons, against 0.64, and 0.87 for holes, against 0.92. Without silica, both were about twice as far off as predicting no change. Against internal photoemission, the conduction edges of insulators other than silica lay 0.5 eV too low on silicon, on average, and 0.5 eV too high on germanium. Barriers for holes were 0.7 eV too high on average, and Al₂O₃'s and HfO₂'s on silicon 0.9 to 2.3 eV too high. Nine of the alloy channels weren't compared, SiGe among them. The channel's gap, which the barrier for electrons subtracts, is unchecked, as are the density, the permittivity and the bonds.", "properties": {}}, "caveats": ["The potential feels no long-range field, and it sets where the ions near the interface end up, and so the interface's dipole. Melting eight pairs again in r²SCAN moved their mean barriers by up to 0.7 eV, and the standard errors leave that out.", "A stack has a gap if r²SCAN gives it over 0.3 eV at its one k-point. The others are averaged in, and the mean is unsound if they are the majority.", "By our own rule, a cell is partly crystallised if its cations' strongest Bragg peak is over half a perfect crystal's. Glassy ones have 0.15 to 0.4 of it, and some lie between.", "The hybrid's gaps of these glasses can miss those of real films by about 2 eV either way. Silica's is 9.9 eV against a measured 8.9 (Afanas'ev and Stesmans, 2000)."], "against_photoemission": "This very pair wasn't compared. In the check's Al₂O₃ on InP, the insulator's conduction edge over the channel's valence edge is within 0.1 eV of one group's measured value, and the barrier for holes is 1.08 eV above what follows from that group's gap of the insulator. Nitrogen moves the valence edge, and this design may miss by another amount.", "this_stack": {"electron_barrier_ev": 3.213, "hole_barrier_ev": 1.756, "r2scan_gap_at_one_k_point_ev": 0.919}, "mean_of_all_stacks": {"electron_barrier_ev": 3.11, "hole_barrier_ev": 1.859, "percent_with_a_gap": 80.0}, "partly_crystallised": false, "strongest_bragg_peak_of_the_cations": 0.137, "mean_atom_of_the_channel_faces": {"bonds_to_insulator_anions": 2.0, "bonds_to_insulator_cations": 0.438, "bonds_along_the_face": 0.0, "share_with_under_four_bonds": 0.062}, "largest_force_left_ev_angstrom": 0.144, "quench_ps": 13.8, "structure_from_learned_potential": {"lattice_angstrom": [[11.81, 0.0, 0.0], [0.0, 11.81, 0.0], [0.0, 0.0, 33.535]], "sites_fractional": [["In", 0.9695, 0.9856, 0.4327], ["In", 0.2862, 0.2651, 0.4285], ["In", 0.0275, 0.5396, 0.4319], ["In", 0.2527, 0.7589, 0.4467], ["In", 0.5245, 0.0213, 0.4331], ["In", 0.7444, 0.2623, 0.4298], ["In", 0.4638, 0.4878, 0.4581], ["In", 0.7304, 0.7424, 0.4346], ["P", 0.134, 0.3822, 0.3953], ["P", 0.3771, 0.1154, 0.3898], ["P", 0.1252, 0.8753, 0.3991], ["P", 0.3726, 0.6258, 0.4029], ["P", 0.6082, 0.399, 0.3989], ["P", 0.8777, 0.1331, 0.3909], ["P", 0.6179, 0.8725, 0.3908], ["P", 0.8731, 0.6313, 0.3937], ["In", 0.0082, 0.257, 0.351], ["In", 0.2427, 0.9947, 0.3504], ["In", 0.002, 0.7543, 0.3509], ["In", 0.2578, 0.5085, 0.3518], ["In", 0.5078, 0.2584, 0.3521], ["In", 0.7501, 0.0003, 0.3507], ["In", 0.4919, 0.7418, 0.3521], ["In", 0.746, 0.4991, 0.3523], ["P", 0.125, 0.125, 0.3081], ["P", 0.375, 0.375, 0.3081], ["P", 0.125, 0.625, 0.3081], ["P", 0.375, 0.875, 0.3081], ["P", 0.625, 0.125, 0.3081], ["P", 0.875, 0.375, 0.3081], ["P", 0.625, 0.625, 0.3081], ["P", 0.875, 0.875, 0.3081], ["In", 0.0, 0.0, 0.2641], ["In", 0.25, 0.25, 0.2641], ["In", 0.0, 0.5, 0.2641], ["In", 0.25, 0.75, 0.2641], ["In", 0.5, 0.0, 0.2641], ["In", 0.75, 0.25, 0.2641], ["In", 0.5, 0.5, 0.2641], ["In", 0.75, 0.75, 0.2641], ["P", 0.125, 0.375, 0.2201], ["P", 0.375, 0.125, 0.2201], ["P", 0.125, 0.875, 0.2201], ["P", 0.375, 0.625, 0.2201], ["P", 0.625, 0.375, 0.2201], ["P", 0.875, 0.125, 0.2201], ["P", 0.625, 0.875, 0.2201], ["P", 0.875, 0.625, 0.2201], ["In", 0.0, 0.25, 0.1761], ["In", 0.25, 0.0, 0.1761], ["In", 0.0, 0.75, 0.1761], ["In", 0.25, 0.5, 0.1761], ["In", 0.5, 0.25, 0.1761], ["In", 0.75, 0.0, 0.1761], ["In", 0.5, 0.75, 0.1761], ["In", 0.75, 0.5, 0.1761], ["P", 0.125, 0.125, 0.1321], ["P", 0.375, 0.375, 0.1321], ["P", 0.125, 0.625, 0.1321], ["P", 0.375, 0.875, 0.1321], ["P", 0.625, 0.125, 0.1321], ["P", 0.875, 0.375, 0.1321], ["P", 0.625, 0.625, 0.1321], ["P", 0.875, 0.875, 0.1321], ["In", 0.9979, 0.0049, 0.0891], ["In", 0.2464, 0.2543, 0.0882], ["In", 0.009, 0.4964, 0.0854], ["In", 0.2446, 0.7528, 0.0881], ["In", 0.499, 0.0013, 0.089], ["In", 0.7532, 0.2507, 0.0882], ["In", 0.5022, 0.5019, 0.0882], ["In", 0.752, 0.7455, 0.0874], ["P", 0.1246, 0.362, 0.0372], ["P", 0.3854, 0.1396, 0.0472], ["P", 0.126, 0.8878, 0.0455], ["P", 0.369, 0.6195, 0.0466], ["P", 0.6386, 0.3812, 0.0413], ["P", 0.8786, 0.1299, 0.0429], ["P", 0.6233, 0.8738, 0.0463], ["P", 0.8923, 0.638, 0.0402], ["In", 0.0211, 0.1974, 0.9903], ["In", 0.2526, 0.0226, 0.0048], ["In", 0.9759, 0.8144, 0.9967], ["In", 0.2888, 0.4574, 0.0007], ["In", 0.5293, 0.2381, 0.0012], ["In", 0.7506, 0.9982, 0.003], ["In", 0.4756, 0.767, 0.0073], ["In", 0.7994, 0.4788, 0.0039], ["Al", 0.2897, 0.4867, 0.8381], ["Al", 0.6894, 0.578, 0.587], ["N", 0.3713, 0.4926, 0.7916], ["O", 0.5778, 0.6059, 0.7661], ["N", 0.6788, 0.0497, 0.6585], ["O", 0.1307, 0.9675, 0.5462], ["O", 0.2053, 0.1551, 0.8776], ["Al", 0.1158, 0.4205, 0.642], ["Si", 0.4974, 0.4007, 0.5817], ["O", 0.4786, 0.9703, 0.9125], ["Al", 0.73, 0.0661, 0.8493], ["Si", 0.1168, 0.6486, 0.5915], ["O", 0.8759, 0.3231, 0.8843], ["O", 0.7354, 0.3356, 0.7599], ["O", 0.9375, 0.9995, 0.5057], ["Si", 0.6279, 0.1307, 0.5005], ["O", 0.6168, 0.9754, 0.8289], ["Al", 0.5202, 0.4882, 0.799], ["Al", 0.5754, 0.9192, 0.8749], ["O", 0.3848, 0.9196, 0.9835], ["Si", 0.0195, 0.393, 0.7291], ["O", 0.013, 0.4659, 0.7694], ["O", 0.1373, 0.6913, 0.8894], ["Al", 0.5477, 0.7066, 0.5053], ["N", 0.899, 0.3549, 0.5429], ["N", 0.4016, 0.5073, 0.5826], ["Al", 0.3643, 0.3421, 0.7836], ["Al", 0.0494, 0.5857, 0.8687], ["Si", 0.9233, 0.9316, 0.7792], ["N", 0.9634, 0.6331, 0.827], ["O", 0.6494, 0.9206, 0.5829], ["O", 0.727, 0.7554, 0.8104], ["O", 0.191, 0.6955, 0.6793], ["N", 0.9855, 0.0171, 0.7456], ["Al", 0.6775, 0.6141, 0.7231], ["Al", 0.5474, 0.6963, 0.6523], ["O", 0.5645, 0.7753, 0.8757], ["Si", 0.4027, 0.221, 0.5176], ["Al", 0.4273, 0.9429, 0.519], ["Al", 0.1092, 0.5833, 0.5135], ["Si", 0.1819, 0.2142, 0.8332], ["Si", 0.8088, 0.9413, 0.5005], ["O", 0.466, 0.2968, 0.5516], ["O", 0.4177, 0.3164, 0.8839], ["Al", 0.1889, 0.1141, 0.5651], ["Si", 0.6062, 0.6877, 0.8087], ["O", 0.3974, 0.6859, 0.6448], ["Si", 0.2612, 0.3885, 0.6979], ["Si", 0.9522, 0.9357, 0.8649], ["Al", 0.3176, 0.7786, 0.6768], ["Al", 0.7383, 0.3174, 0.5593], ["N", 0.2207, 0.4825, 0.5167], ["N", 0.639, 0.1394, 0.4508], ["N", 0.5742, 0.5799, 0.8367], ["Si", 0.9576, 0.3657, 0.4952], ["Al", 0.7842, 0.863, 0.9232], ["O", 0.8712, 0.341, 0.46], ["N", 0.259, 0.091, 0.6125], ["O", 0.2173, 0.3067, 0.6576], ["O", 0.8867, 0.0724, 0.8673], ["Si", 0.1873, 0.1985, 0.7447], ["O", 0.6254, 0.6422, 0.4671], ["O", 0.5275, 0.8516, 0.4981], ["O", 0.8113, 0.5947, 0.7493], ["N", 0.5302, 0.3158, 0.8018], ["Al", 0.5787, 0.0963, 0.9264], ["Al", 0.1235, 0.6109, 0.7173], ["N", 0.8098, 0.2272, 0.5989], ["Al", 0.1301, 0.6153, 0.9366], ["O", 0.6229, 0.1434, 0.7538], ["Al", 0.8387, 0.7034, 0.8474], ["O", 0.2938, 0.8696, 0.4928], ["O", 0.0593, 0.9417, 0.8938], ["O", 0.6883, 0.9301, 0.7309], ["N", 0.0291, 0.1446, 0.5681], ["O", 0.2085, 0.1475, 0.7904], ["O", 0.9225, 0.9298, 0.5779], ["O", 0.9866, 0.5036, 0.4914], ["Si", 0.5732, 0.718, 0.9202], ["Al", 0.1368, 0.8283, 0.9115], ["O", 0.2728, 0.8805, 0.9149], ["N", 0.2648, 0.1982, 0.5287], ["Si", 0.9398, 0.4633, 0.5771], ["O", 0.5634, 0.579, 0.9198], ["Al", 0.7352, 0.8679, 0.6826], ["Si", 0.9981, 0.0111, 0.5518], ["Al", 0.6133, 0.4353, 0.6553], ["O", 0.1425, 0.5179, 0.8326], ["Si", 0.3505, 0.9776, 0.6111], ["O", 0.634, 0.4355, 0.5656], ["N", 0.3768, 0.3246, 0.4775], ["N", 0.0301, 0.5051, 0.9157], ["O", 0.7881, 0.7423, 0.5956], ["O", 0.6739, 0.2437, 0.5213], ["O", 0.3404, 0.5355, 0.8825], ["Al", 0.7627, 0.3774, 0.7119], ["O", 0.1403, 0.6407, 0.7667], ["N", 0.0108, 0.3694, 0.6074], ["N", 0.3532, 0.917, 0.5655], ["O", 0.6909, 0.9768, 0.903], ["O", 0.3555, 0.7853, 0.7261], ["N", 0.8622, 0.9132, 0.9668], ["O", 0.0265, 0.5685, 0.5632], ["Al", 0.6887, 0.0741, 0.7143], ["O", 0.8988, 0.8089, 0.7589], ["O", 0.6053, 0.8417, 0.6511], ["Si", 0.392, 0.309, 0.9307], ["O", 0.0953, 0.8864, 0.6794], ["O", 0.267, 0.3227, 0.8261], ["O", 0.6376, 0.1089, 0.975], ["Al", 0.3243, 0.5698, 0.541], ["O", 0.8184, 0.157, 0.7034], ["O", 0.7624, 0.7308, 0.7013], ["Al", 0.7573, 0.185, 0.6483], ["O", 0.8239, 0.8968, 0.4543], ["O", 0.6544, 0.479, 0.7044], ["O", 0.0482, 0.2373, 0.8348], ["O", 0.7422, 0.2082, 0.8202], ["O", 0.0002, 0.9247, 0.8192], ["N", 0.4824, 0.0954, 0.5083], ["O", 0.3478, 0.4747, 0.6772], ["O", 0.1845, 0.5465, 0.6191], ["N", 0.0392, 0.7389, 0.6191], ["Al", 0.6759, 0.8967, 0.7863], ["O", 0.2562, 0.2917, 0.9365], ["Si", 0.1694, 0.191, 0.9242], ["O", 0.5416, 0.7991, 0.7855], ["O", 0.8014, 0.9812, 0.7964], ["O", 0.0768, 0.2998, 0.4907], ["N", 0.8591, 0.835, 0.8764], ["N", 0.9904, 0.6774, 0.7008], ["Si", 0.0645, 0.7584, 0.6687], ["Si", 0.0578, 0.5722, 0.7965], ["Al", 0.233, 0.8491, 0.5422], ["Al", 0.4736, 0.7261, 0.7447], ["Si", 0.7063, 0.8063, 0.5648], ["O", 0.8777, 0.3806, 0.9624], ["Si", 0.6537, 0.2492, 0.7823], ["O", 0.6244, 0.6949, 0.5531], ["O", 0.1148, 0.664, 0.4675], ["N", 0.6156, 0.576, 0.6325], ["N", 0.2007, 0.1004, 0.7073], ["Al", 0.9389, 0.1556, 0.7332], ["O", 0.7156, 0.0298, 0.5142], ["N", 0.1517, 0.0995, 0.9629], ["Si", 0.876, 0.7008, 0.7291], ["O", 0.7056, 0.3145, 0.6673], ["O", 0.7773, 0.8261, 0.5236], ["O", 0.2598, 0.5792, 0.9566], ["O", 0.3175, 0.8968, 0.6479], ["O", 0.5549, 0.6905, 0.7039], ["Al", 0.103, 0.9869, 0.7141], ["N", 0.6315, 0.1725, 0.8813], ["Al", 0.9681, 0.2, 0.8755], ["O", 0.4281, 0.6148, 0.5048], ["Al", 0.7408, 0.2817, 0.87], ["Al", 0.6526, 0.5369, 0.8787], ["O", 0.5176, 0.3553, 0.6264], ["O", 0.9058, 0.3941, 0.7033], ["O", 0.8253, 0.5203, 0.59], ["N", 0.2006, 0.6943, 0.5524], ["O", 0.646, 0.3906, 0.8729], ["Al", 0.3965, 0.5585, 0.929], ["N", 0.0332, 0.2511, 0.9238], ["N", 0.4474, 0.7436, 0.9438], ["N", 0.4265, 0.4185, 0.9614], ["Si", 0.9441, 0.2526, 0.5829], ["Si", 0.6016, 0.9662, 0.627], ["N", 0.2898, 0.3024, 0.7367], ["Al", 0.2344, 0.1555, 0.6587], ["O", 0.4609, 0.1927, 0.9448], ["O", 0.682, 0.7668, 0.9427], ["Si", 0.9609, 0.3834, 0.9232], ["Al", 0.2134, 0.335, 0.5095], ["N", 0.0525, 0.2556, 0.7383], ["N", 0.1274, 0.458, 0.699], ["O", 0.0902, 0.7512, 0.9563], ["Si", 0.3903, 0.8789, 0.9367], ["O", 0.778, 0.6064, 0.8804], ["Al", 0.9048, 0.8237, 0.6135], ["Al", 0.537, 0.2879, 0.8583], ["O", 0.8628, 0.8825, 0.6578], ["O", 0.4805, 0.0227, 0.6202], ["Al", 0.3473, 0.5495, 0.6311]]}, "structure_after_r2scan": {"lattice_angstrom": [[11.81, 0.0, 0.0], [0.0, 11.81, 0.0], [0.0, 0.0, 33.535]], "sites_fractional": [["In", 0.9637, 0.9761, 0.4356], ["In", 0.2751, 0.2659, 0.429], ["In", 0.0143, 0.5316, 0.4342], ["In", 0.2455, 0.7437, 0.4476], ["In", 0.5057, 0.027, 0.4355], ["In", 0.7406, 0.2496, 0.4306], ["In", 0.4659, 0.473, 0.4582], ["In", 0.7157, 0.7332, 0.4365], ["P", 0.1246, 0.3815, 0.3953], ["P", 0.3666, 0.1171, 0.3893], ["P", 0.1209, 0.8687, 0.4006], ["P", 0.3708, 0.6156, 0.404], ["P", 0.6067, 0.389, 0.3994], ["P", 0.8758, 0.1224, 0.3915], ["P", 0.605, 0.8712, 0.3945], ["P", 0.8646, 0.6288, 0.395], ["In", 0.0027, 0.2506, 0.3514], ["In", 0.237, 0.9886, 0.3507], ["In", 0.997, 0.7495, 0.3519], ["In", 0.2538, 0.5048, 0.3523], ["In", 0.5034, 0.2541, 0.3521], ["In", 0.7422, 0.9919, 0.3524], ["In", 0.4882, 0.7378, 0.3532], ["In", 0.7421, 0.4949, 0.3528], ["P", 0.125, 0.125, 0.3081], ["P", 0.375, 0.375, 0.3081], ["P", 0.125, 0.625, 0.3081], ["P", 0.375, 0.875, 0.3081], ["P", 0.625, 0.125, 0.3081], ["P", 0.875, 0.375, 0.3081], ["P", 0.625, 0.625, 0.3081], ["P", 0.875, 0.875, 0.3081], ["In", 0.0, 0.0, 0.2641], ["In", 0.25, 0.25, 0.2641], ["In", 0.0, 0.5, 0.2641], ["In", 0.25, 0.75, 0.2641], ["In", 0.5, 0.0, 0.2641], ["In", 0.75, 0.25, 0.2641], ["In", 0.5, 0.5, 0.2641], ["In", 0.75, 0.75, 0.2641], ["P", 0.125, 0.375, 0.2201], ["P", 0.375, 0.125, 0.2201], ["P", 0.125, 0.875, 0.2201], ["P", 0.375, 0.625, 0.2201], ["P", 0.625, 0.375, 0.2201], ["P", 0.875, 0.125, 0.2201], ["P", 0.625, 0.875, 0.2201], ["P", 0.875, 0.625, 0.2201], ["In", 0.0, 0.25, 0.1761], ["In", 0.25, 0.0, 0.1761], ["In", 0.0, 0.75, 0.1761], ["In", 0.25, 0.5, 0.1761], ["In", 0.5, 0.25, 0.1761], ["In", 0.75, 0.0, 0.1761], ["In", 0.5, 0.75, 0.1761], ["In", 0.75, 0.5, 0.1761], ["P", 0.125, 0.125, 0.1321], ["P", 0.375, 0.375, 0.1321], ["P", 0.125, 0.625, 0.1321], ["P", 0.375, 0.875, 0.1321], ["P", 0.625, 0.125, 0.1321], ["P", 0.875, 0.375, 0.1321], ["P", 0.625, 0.625, 0.1321], ["P", 0.875, 0.875, 0.1321], ["In", 0.0036, 0.9978, 0.089], ["In", 0.25, 0.2493, 0.088], ["In", 0.0105, 0.4921, 0.0853], ["In", 0.2508, 0.7452, 0.0881], ["In", 0.5013, 0.9988, 0.0885], ["In", 0.7556, 0.248, 0.0877], ["In", 0.5074, 0.4969, 0.088], ["In", 0.7537, 0.7429, 0.0868], ["P", 0.1222, 0.352, 0.0373], ["P", 0.3892, 0.1373, 0.0463], ["P", 0.1322, 0.8794, 0.0459], ["P", 0.3712, 0.6086, 0.0458], ["P", 0.6417, 0.3778, 0.0409], ["P", 0.8794, 0.1204, 0.0441], ["P", 0.6237, 0.8698, 0.0458], ["P", 0.8927, 0.6295, 0.0407], ["In", 0.0213, 0.1833, 0.9919], ["In", 0.2591, 0.0136, 0.005], ["In", 0.9807, 0.7999, 0.999], ["In", 0.2918, 0.44, 0.0021], ["In", 0.5304, 0.2385, 0.9983], ["In", 0.7534, 0.9926, 0.0018], ["In", 0.4783, 0.7588, 0.0073], ["In", 0.8012, 0.4731, 0.0015], ["Al", 0.28, 0.4566, 0.8373], ["Al", 0.6826, 0.5503, 0.588], ["N", 0.3631, 0.465, 0.7918], ["O", 0.5703, 0.5832, 0.7668], ["N", 0.6762, 0.0255, 0.6595], ["O", 0.1279, 0.9446, 0.5473], ["O", 0.1955, 0.1258, 0.878], ["Al", 0.1115, 0.3974, 0.6439], ["Si", 0.4925, 0.3734, 0.5826], ["O", 0.4664, 0.953, 0.9089], ["Al", 0.7322, 0.0487, 0.8419], ["Si", 0.1139, 0.6254, 0.5934], ["O", 0.8706, 0.2992, 0.8859], ["O", 0.7291, 0.3175, 0.7595], ["O", 0.9333, 0.9802, 0.5079], ["Si", 0.6279, 0.1098, 0.5008], ["O", 0.6208, 0.9474, 0.8318], ["Al", 0.511, 0.4653, 0.7997], ["Al", 0.5788, 0.8965, 0.8786], ["O", 0.3884, 0.9107, 0.9832], ["Si", 0.0148, 0.3685, 0.7304], ["O", 0.0037, 0.4408, 0.7709], ["O", 0.133, 0.6667, 0.8909], ["Al", 0.5446, 0.6812, 0.508], ["N", 0.8972, 0.3329, 0.5441], ["N", 0.3955, 0.4785, 0.5842], ["Al", 0.3596, 0.3145, 0.7844], ["Al", 0.0451, 0.5603, 0.8704], ["Si", 0.9193, 0.9065, 0.7807], ["N", 0.9557, 0.6074, 0.8298], ["O", 0.6468, 0.8953, 0.5839], ["O", 0.7238, 0.7288, 0.8118], ["O", 0.1868, 0.6696, 0.6821], ["N", 0.9848, 0.9931, 0.7485], ["Al", 0.6709, 0.5908, 0.7236], ["Al", 0.5423, 0.6734, 0.6531], ["O", 0.5732, 0.7516, 0.879], ["Si", 0.3987, 0.2008, 0.5163], ["Al", 0.4244, 0.9182, 0.5201], ["Al", 0.1062, 0.5641, 0.5154], ["Si", 0.1737, 0.186, 0.8335], ["Si", 0.8057, 0.9199, 0.5024], ["O", 0.4627, 0.2702, 0.5518], ["O", 0.4141, 0.281, 0.8837], ["Al", 0.1896, 0.0901, 0.5654], ["Si", 0.603, 0.6619, 0.8092], ["O", 0.3922, 0.661, 0.6463], ["Si", 0.2574, 0.3623, 0.6994], ["Si", 0.9405, 0.9074, 0.8677], ["Al", 0.3123, 0.7546, 0.6783], ["Al", 0.7368, 0.2937, 0.5611], ["N", 0.2138, 0.4588, 0.5187], ["N", 0.6422, 0.122, 0.4514], ["N", 0.5672, 0.5559, 0.8376], ["Si", 0.9532, 0.3483, 0.496], ["Al", 0.7761, 0.8332, 0.9287], ["O", 0.8652, 0.3313, 0.4607], ["N", 0.2572, 0.0683, 0.6134], ["O", 0.2105, 0.2817, 0.6592], ["O", 0.8777, 0.0466, 0.868], ["Si", 0.1818, 0.1724, 0.7456], ["O", 0.6195, 0.6202, 0.4681], ["O", 0.526, 0.8252, 0.5021], ["O", 0.8037, 0.5708, 0.7504], ["N", 0.5251, 0.2915, 0.8023], ["Al", 0.5809, 0.0727, 0.9278], ["Al", 0.1189, 0.5857, 0.7198], ["N", 0.8091, 0.203, 0.6], ["Al", 0.1302, 0.5903, 0.9378], ["O", 0.6202, 0.1215, 0.7542], ["Al", 0.8305, 0.6764, 0.8507], ["O", 0.2921, 0.8478, 0.4944], ["O", 0.0481, 0.9137, 0.8964], ["O", 0.684, 0.906, 0.7322], ["N", 0.0299, 0.1235, 0.5698], ["O", 0.2005, 0.1188, 0.7911], ["O", 0.9213, 0.909, 0.5798], ["O", 0.9826, 0.4864, 0.4932], ["Si", 0.5716, 0.6934, 0.9231], ["Al", 0.1311, 0.803, 0.9136], ["O", 0.2646, 0.8581, 0.9189], ["N", 0.2614, 0.1753, 0.5278], ["Si", 0.9356, 0.4413, 0.5786], ["O", 0.551, 0.554, 0.9207], ["Al", 0.732, 0.8444, 0.6836], ["Si", 0.9964, 0.9907, 0.5537], ["Al", 0.6075, 0.41, 0.6558], ["O", 0.1335, 0.4901, 0.8339], ["Si", 0.3477, 0.9543, 0.6126], ["O", 0.6292, 0.4095, 0.5668], ["N", 0.3756, 0.3081, 0.4779], ["N", 0.0292, 0.4801, 0.9175], ["O", 0.789, 0.721, 0.5971], ["O", 0.6728, 0.2203, 0.5231], ["O", 0.334, 0.4993, 0.8819], ["Al", 0.7594, 0.3586, 0.7118], ["O", 0.131, 0.6167, 0.7694], ["N", 0.0076, 0.348, 0.6088], ["N", 0.3503, 0.8956, 0.5667], ["O", 0.6739, 0.9437, 0.9167], ["O", 0.3501, 0.7624, 0.7278], ["N", 0.8612, 0.8915, 0.9693], ["O", 0.022, 0.5472, 0.5652], ["Al", 0.6852, 0.0498, 0.715], ["O", 0.8915, 0.7851, 0.7601], ["O", 0.603, 0.8176, 0.652], ["Si", 0.3864, 0.274, 0.9302], ["O", 0.0916, 0.8595, 0.6819], ["O", 0.2592, 0.2944, 0.8267], ["O", 0.6437, 0.1095, 0.9751], ["Al", 0.3206, 0.5421, 0.5425], ["O", 0.8157, 0.1312, 0.7045], ["O", 0.7574, 0.7071, 0.7022], ["Al", 0.7543, 0.1614, 0.6491], ["O", 0.8206, 0.8805, 0.4558], ["O", 0.6474, 0.4563, 0.7047], ["O", 0.0401, 0.2106, 0.8357], ["O", 0.7402, 0.1916, 0.8191], ["O", 0.9887, 0.8934, 0.8221], ["N", 0.4786, 0.073, 0.5058], ["O", 0.3449, 0.4474, 0.6786], ["O", 0.1806, 0.5232, 0.621], ["N", 0.0369, 0.7157, 0.6211], ["Al", 0.6725, 0.8705, 0.7874], ["O", 0.2506, 0.2646, 0.9359], ["Si", 0.1626, 0.1643, 0.9246], ["O", 0.5389, 0.7759, 0.787], ["O", 0.7967, 0.9618, 0.7964], ["O", 0.0705, 0.2792, 0.4904], ["N", 0.8444, 0.8101, 0.8799], ["N", 0.9853, 0.6504, 0.7026], ["Si", 0.0604, 0.7317, 0.6708], ["Si", 0.0479, 0.5463, 0.7984], ["Al", 0.2302, 0.8261, 0.5438], ["Al", 0.4702, 0.7059, 0.7456], ["Si", 0.706, 0.7815, 0.5662], ["O", 0.8778, 0.3588, 0.9643], ["Si", 0.6484, 0.2307, 0.7815], ["O", 0.6254, 0.6686, 0.5546], ["O", 0.1103, 0.6481, 0.4698], ["N", 0.6086, 0.5513, 0.6334], ["N", 0.1952, 0.0745, 0.7082], ["Al", 0.9361, 0.1297, 0.7338], ["O", 0.7097, 0.006, 0.5154], ["N", 0.1461, 0.0776, 0.9646], ["Si", 0.8699, 0.6765, 0.7302], ["O", 0.703, 0.2916, 0.668], ["O", 0.7756, 0.803, 0.5247], ["O", 0.2641, 0.5538, 0.9556], ["O", 0.3138, 0.873, 0.6493], ["O", 0.5504, 0.6705, 0.7047], ["Al", 0.1001, 0.9599, 0.7162], ["N", 0.6338, 0.1416, 0.8803], ["Al", 0.9614, 0.1737, 0.8767], ["O", 0.4264, 0.5881, 0.5072], ["Al", 0.7367, 0.2577, 0.8704], ["Al", 0.6434, 0.51, 0.8798], ["O", 0.5148, 0.3264, 0.6271], ["O", 0.9029, 0.3718, 0.7036], ["O", 0.8193, 0.4957, 0.591], ["N", 0.1978, 0.6707, 0.5543], ["O", 0.638, 0.3629, 0.875], ["Al", 0.3946, 0.5202, 0.9272], ["N", 0.0277, 0.2263, 0.9244], ["N", 0.4497, 0.7338, 0.9455], ["N", 0.4243, 0.3838, 0.9615], ["Si", 0.9431, 0.2305, 0.5842], ["Si", 0.5993, 0.9421, 0.6279], ["N", 0.286, 0.2744, 0.7378], ["Al", 0.2278, 0.1303, 0.6596], ["O", 0.4559, 0.1609, 0.9455], ["O", 0.6849, 0.7234, 0.9478], ["Si", 0.9576, 0.3589, 0.924], ["Al", 0.205, 0.3121, 0.5112], ["N", 0.0477, 0.2314, 0.7397], ["N", 0.1245, 0.4334, 0.7013], ["O", 0.089, 0.7246, 0.9587], ["Si", 0.3879, 0.8643, 0.9366], ["O", 0.7699, 0.5766, 0.8829], ["Al", 0.9038, 0.8029, 0.6154], ["Al", 0.534, 0.2563, 0.8582], ["O", 0.8615, 0.8587, 0.6601], ["O", 0.4779, 0.998, 0.6216], ["Al", 0.3445, 0.5238, 0.6327]]}, "definitions": "The barrier for holes is the channel's valence edge less the insulator's, and that for electrons is the insulator's conduction edge less the channel's. By our own rule, the glass's valence edge passes over one filled level for every 20 anions, which in oxides usually puts it 0.2 to 0.7 eV under the highest, and with nitrogen can put it further. Its conduction edge passes over up to as many empty levels that are spread over fewer than ten atoms.", "run_times": ["r²SCAN and HSE06 on the channel's crystal in our DFT code (8 atoms): 28 s on 16 vCPUs (AMD EPYC).", "melt, quench and vibrations of the glass with PET-MAD, 6 runs (124 atoms): 3,126 to 3,215 s each on 4 vCPUs (AMD EPYC).", "r²SCAN relaxation of the glass in our DFT code, 6 runs (124 atoms): 217 to 723 s each on 16 vCPUs (AMD EPYC).", "levels of the glass in our DFT code, once with HSE06 and twice with dielectric-dependent PBE0, 6 runs (124 atoms): 172 to 326 s each on 16 vCPUs (AMD EPYC, Intel Xeon).", "melt and quench of the insulator on the channel with PET-MAD, 10 runs (272 atoms): 812 to 1,761 s each on 16 vCPUs (AMD EPYC, Intel Xeon).", "r²SCAN relaxation of the stack in our DFT code, 10 runs (272 atoms): 129 to 688 s each on 16 vCPUs (AMD EPYC, Intel Xeon)."]}